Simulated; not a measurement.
{"formula": "Sc3Pd2Cu", "space_group": "P-3m1", "property": "optical response and colour of a metal", "method": {"name": "r²SCAN", "program": "dft", "known_error": "In our tests on 21 metals, its reflectance near 633 nm missed the measured one by 4 percentage points in the median, but by 19 to 28 in copper, TiN and AuAl₂, and in an earlier test by 38 in VN."}, "notes": ["The spectrum is that of independent particles, without local fields or spin–orbit coupling. The free electrons' damping isn't calculated, but taken as 0.1 eV. The transitions between bands are smeared by 0.1 eV, and their lifetimes, which would smooth peaks and dips, are left out.", "A reflectance is a flat surface's at normal incidence, and the colour is that of its mirror reflection in daylight. They and ε are means over polarisations. The film is free-standing and has that mean ε, and the sunlight is AM1.5G. The sphere is far smaller than the wavelength, and a value for a range is a mean over photon energy. The dip is the lowest clear local minimum from 390 to 750 nm, and its place is only rough.", "The lowest plasmon is taken as the first energy at which ε₁ rises through zero with an ε₂ under 2, or under 5 if that zero is sharp. The strongest peak of energy loss can lie far higher. Over 8 eV ε₁ often grazes zero, so the plasmon can be many eV wide, and another zero could have counted. Its energy hasn't been tested against measurement."], "values": {"unscreened_plasma_energy_of_free_electrons_eV": 5.31, "least_unscreened_plasma_energy_over_polarisations_eV": 5.24, "polarisation_of_plasmon_and_onset": "none, as they are those of the mean ε", "lowest_plasmon_eV": 11.64, "interband_onset_eV": null, "reflectance_percent": {"450 nm": 24, "550 nm": 39, "633 nm": 57, "650 nm": 60}, "permittivity_at_633_nm": {"ε1": -4.9, "ε2": 5.8}, "dip_in_reflectance": {"wavelength_nm": 440, "reflectance_percent": 24}, "interband_ε2": {"0.5 eV": 36, "0.75 eV": 13, "1 eV": 10, "1.25 eV": 10, "1.5 eV": 7.3, "2 eV": 5.3, "3 eV": 5.6, "5 eV": 11}, "plasmonic_quality_−ε1/ε2_at_633_nm": 0.84, "colour_CIELAB": {"L*": 70, "a*": 14, "b*": 22, "C*": 26}, "sunlight_absorbed_by_an_opaque_piece_percent": 38, "daylight_through_a_10_nm_film_percent": 61, "width_of_hyperbolic_range_eV": 0.0, "absorption_of_a_small_sphere_in_water_um2_per_um3": {"400 to 700 nm": 30, "700 to 1350 nm": 6.9}, "mean_interband_ε2_from_800_to_2500_nm": 13}, "structure": {"cell": {"a": 4.633, "c": 11.362}, "sites": [["Sc", "2c", 0, 0, 0.2481], ["Sc", "2d", "1/3", "2/3", 0.0832], ["Sc", "2d", "1/3", "2/3", 0.5854], ["Pd", "1a", 0, 0, 0], ["Pd", "1b", 0, 0, 0.5], ["Pd", "2d", "1/3", "2/3", 0.3332], ["Cu", "2d", "1/3", "2/3", 0.8356]], "relaxed_in": "r²SCAN", "starting_structure": "a calculated one from the Alexandria database"}, "ground_state": {"method": "r²SCAN", "program": "dft", "energy_above_hull_meV_per_atom": 2, "magnetic_order": "none"}, "notes_on_the_results": {"notes": ["The free electrons' plasma energy is 5.31 eV (5.3 across c and 5.2 along c). The mean ε₁ first rises through zero at 2.37 eV, but with an ε₂ of 4.3 that is too damped to count as a plasmon. With such a loss a zero counts only if its width is under a fifth of its energy, and this one's width is 0.70 eV. The lowest zero that is sharp, or has little loss, is the plasmon at 11.64 eV.", "Up to 8 eV, the mean ε₂ of the transitions between bands has a local peak of 14 at 4.6 eV. It is already over 1 at 0.3 eV, the lowest energy that is looked at, so no onset is given. A clear window, in which it stays under 1 just above the plasmon, is looked for only where the plasmon lies under 5 eV.", "Between 0.5 and 5 eV, a small sphere of it in water absorbs with its most prominent peak at 2.20 eV, where its cross-section for each volume is 48 μm² per μm³ and ε is −2.2 + 4.5i. The sphere's plasmon needs ε₁ near −3.5 and a small ε₂."]}, "run_times": {"this_property": ["r²SCAN single point with independent-particle optics (12 atoms, 400 k-points, 203 bands, k·p interpolation between the k-points): 2.6 min on 4 vCPUs (Intel Xeon)."]}}